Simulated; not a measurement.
{"formula": "ZrPdSb", "space_group": "Pnma", "property": "orbital make-up of the electronic states", "method": {"name": "r²SCAN, with Löwdin's projections of the states", "program": "our DFT code", "known_error": "In our tests on 61 crystals, our DFT code and VASP agreed within 0.05 eV on a centre and 1 point on a share nine times in ten, but another choice of orbitals often changes a share by 10 to 60% of itself, and typically moves a centre by 0.1 eV, or by 0.3 for an early metal's d and 0.7 for a metal's p."}, "notes": ["Our DFT code projects the states on free atoms' orbitals, made orthogonal by Löwdin's method, and our own script averages over energy, so counts and shares are approximate.", "A shell's centre is the mean energy of the middle 80% of its filled states, over all its element's atoms, and its marks are the means around their 10% and 90% points. Its count includes its share of the bonds, so a formally empty shell has one too.", "Energies are from the Fermi level, and states are counted down to −12 eV, or −17 for Zr 4d, Sb 5s and Sb 5p. A shell may have gaps between its marks, so its centre is a mean and needn't be a level. Weight in a distant band can pull a mark far out, and the centre too.", "Densities of states are of both spins, and are converged to about 5%, except beside narrow peaks and in dips. Those at the Fermi level are averaged over about 0.1 eV, so beside a steep edge they take in its tail.", "The rest of the states lies in shells that aren't named, such as most elements' outer s, or in no orbital, as between the atoms. Most metals' empty p shells aren't projected on, so their neighbours' counts and shares take in part of that weight.", "These states are calculated without spin–orbit coupling, which would split Sb 5p."], "values": {"filled_shells": {"Zr 4d": {"electrons_per_atom": 3.2, "centre_eV": -2.34, "lower_mark_eV": -6.4, "upper_mark_eV": -0.3}, "Pd 4d": {"electrons_per_atom": 9.3, "centre_eV": -3.91, "lower_mark_eV": -5.5, "upper_mark_eV": -2.1}, "Sb 5s": {"electrons_per_atom": 1.5, "centre_eV": -10.89, "lower_mark_eV": -11.5, "upper_mark_eV": -7.1}, "Sb 5p": {"electrons_per_atom": 3.6, "centre_eV": -4.23, "lower_mark_eV": -6.2, "upper_mark_eV": -1.5}}, "states_at_the_fermi_level_per_eV_per_atom": 0.41, "mean_states_per_eV_per_atom_in_ranges_from_the_fermi_level": {"−1.5 to 0 eV": 0.49, "−0.3 to 0 eV": 0.51, "0 to 0.3 eV": 0.39, "0 to 1.5 eV": 0.7}, "shares_at_the_fermi_level_percent": {"Zr 4d": 70, "Pd 4d": 13, "Sb 5p": 8, "Sb 5s": 1, "the rest": 8}, "states_at_the_fermi_level_per_eV_per_atom_of_its_element": {"Zr 4d": 0.86, "Pd 4d": 0.16, "Sb 5s": 0.008, "Sb 5p": 0.098}}, "structure": {"cell": {"a": 6.837, "b": 4.339, "c": 7.974}, "sites": [["Zr", "4c", 0.0169, 0.25, 0.1969], ["Pd", "4c", 0.1646, 0.25, 0.5744], ["Sb", "4c", 0.2666, 0.25, 0.8949]], "relaxed_in": "r²SCAN", "starting_structure": "a measured one from the Crystallography Open Database"}, "ground_state": {"method": "r²SCAN", "program": "our DFT code", "energy_above_hull_meV_per_atom": 29, "magnetic_order": "none"}, "notes_on_the_results": {"notes": ["Within 1.5 eV of the Fermi level the density of states, per eV and atom and averaged over about 0.1 eV, is highest (1.19) at +1.30 eV. Within 1.5 eV of the Fermi level it is lowest (0.31) at −0.65 eV."]}, "run_times": {"this_property": ["Our DFT code, r²SCAN single point with density of states (12 atoms, 200 k-points, 1,350-point k-mesh for the density of states): 24 s on 16 vCPUs (AMD EPYC)."]}}